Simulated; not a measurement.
{"material": "IrTe₂ on AlGaN₂(000-1)", "family": "contacts to nitride semiconductors", "design": {"semiconductor": "AlGaN2", "face": "(000-1)", "contact": "IrTe2"}, "name": "IrTe₂ on AlGaN₂(000-1)", "semiconductor": "AlGaN2", "semiconductor_face": "(000-1)", "contact": "IrTe2", "contact_structure": "relaxed from COD 9009106", "contact_space_group": "P-3m1", "spin": "none, so any magnetic order is left out", "terminating_element": null, "segregated_element": null, "method": "Periodic cells of alternating semiconductor and contact, each with two interfaces and its own orientation of the contact, which takes the strain. The learned potential PET-MAD chose each cell's endings and arrangement. Our DFT code then relaxed all but the semiconductor's middle in r²SCAN (PAW, 480 eV). A barrier joins r²SCAN's Fermi level to the bulk's HSE06 band edges through the electrostatic potential in that middle, with spin–orbit coupling in the valence edge. It is the named face's, and the interface energy is the mean of that face's and the opposite one's. The interface energy is against the bulk semiconductor and the strained contact, whose strain energy is the learned potential's, at the chemical potentials given, which are in the middle of any range that is left free, and against the pure element for any added atoms. That with no reservoir has each cell at the potentials that favour it least, of those that the two crystals allow with the difference between the two mixed elements held as given. A relaxation has settled once its forces are under 0.12 eV/Å and the next step promises under 0.03 eV, or once they are under 0.35 eV/Å and two steps have gained under 0.03 eV.", "check_against_measurements": {"summary": "This method failed its comparison with measurements on such contacts. Against published electron barriers of 13 contacts on GaN and AlN, it was 1.16 eV off (root mean square), though studies of n-type and p-type layers differ by more than that among themselves. Within one study, the difference between two contacts was 1.00 eV off, which is worse than the 0.42 eV of predicting none. AlGaN₂, BN, most compounds and interface energies are unchecked. That comparison came before the search was made to favour stoichiometric faces, and a rerun of most of its cases was still worse than predicting none. The calculated gaps of GaN and AlN are 3.15 and 5.61 eV, against a measured 3.43 (Liu et al., MRS Proceedings) and 6.02 (Physical Review B 82, 075208, 2010). So these values are this method's, and aren't known to be a real contact's.", "properties": {}}, "notes": ["across this face the ordered alloy is a stack of pure planes, and each face is tried with only three of its four endings, so which parent compound's layer the contact meets, and a surplus of up to a plane, needn't be a preference", "on this polar face the barrier is rough, as the potential's slope in the semiconductor's middle is followed in a straight line to the face", "every interface is clean and at 0 K; the search lets the outer 3 to 4 Å of each crystal mix, which for a reactive metal can take up most or all of the contact, as that may be only 11 Å thick", "the search is short and can miss the lowest arrangement, and the barriers have no image lowering or band bending", "the k-mesh is shifted to leave out the zone's centre, so states at a band's very edge aren't sampled; a negative barrier means that the Fermi level lies in the band, and its size is rough", "VASP supplied the band edges' small steps from the k-mesh to the true extrema, and the spin–orbit shift", "the two mixed elements' chemical potentials differ as the energies of formation of AlN and GaN do, or as nearly as the contact allows", "in choosing the cells, any more or less N than a stoichiometric face has was priced at whichever end of the semiconductor's range of chemical potentials favours it least", "AlGaN₂ is an ordered crystal, which stands for the alloy with equal parts", "the search could add or remove outer atoms, so the element that meets the contact needn't be the one that usually ends this face"], "caution": "Some of these results are doubtful; see the notes after them.", "electron_barrier_eV": 2.98, "hole_barrier_eV": 1.2, "hse06_band_gap_eV": 4.18, "interface_energy_J_per_m2": 2.12, "interface_energy_with_no_reservoir_J_per_m2": 2.33, "values_are": "means over the cells", "cells_without_a_result": 0, "barrier_standard_error_eV": 0.31, "barrier_standard_error_is": "from these cells' scatter", "chemical_potentials_against_the_elements_eV": {"Al": -2.6, "Ga": -0.65, "N": -0.65, "Ir": -0.46, "Te": -0.23}, "cells": [{"contact_face": "(0001)", "contact_strains_percent": [5.1, 5.1], "area_angstrom2": 60.0, "formula": "Al35Ga31Ir12N63Te28", "electron_barrier_eV": 2.2, "hole_barrier_eV": 1.99, "interface_energy_J_per_m2": 1.93, "rough_electron_barrier_at_the_opposite_face_eV": 0.08, "k_mesh": [4, 4, 1], "largest_force_eV_per_angstrom": 0.147, "relaxation_settled": true, "thickest_mixed_layer_angstrom": 0.0, "contact_atoms": 40, "contact_atoms_over_3.6_angstrom_from_the_semiconductors": 31, "structure_from_the_learned_potential": {"lattice_angstrom": [[6.291, 5.448, 0.0], [-7.864, 2.724, 0.0], [1.573, -0.943, 42.324]], "species": ["Te", "Te", "Te", "Te", "Ir", "Ir", "Ir", "Ir", "Te", "Te", "Te", "Te", "Al", "Al", "Al", "Al", "N", "N", "N", "N", "N", "N", "N", "Al", "Al", "Al", "Ga", "Ga", "Ga", "Ga", "N", "Ga", "N", "Ga", "N", "N", "N", "N", "N", "Ga", "Al", "Al", "Al", "Al", "Al", "Al", "Al", "N", "N", "N", "N", "N", "N", "N", "Ga", "Ga", "Ga", "Ga", "Ga", "Ga", "Ga", "N", "N", "N", "N", "N", "N", "N", "Al", "Al", "Al", "Al", "Al", "Al", "Al", "N", "N", "N", "N", "N", "N", "N", "Ga", "Ga", "Ga", "Ga", "Ga", "Ga", "Ga", "N", "N", "N", "N", "N", "N", "N", "Al", "Al", "Al", "Al", "Al", "Al", "Al", "N", "N", "N", "N", "N", "N", "N", "Ga", "Ga", "Ga", "Ga", "Ga", "Ga", "Ga", "N", "N", "N", "N", "N", "N", "N", "Al", "Al", "Al", "Al", "Al", "Al", "Al", "N", "N", "N", "N", "N", "N", "N", "Ga", "Ga", "Ga", "Te", "Te", "Te", "Te", "Te", "Te", "Te", "Te", "Ir", "Ir", "Ir", "Ir", "Te", "Te", "Te", "Te", "Te", "Te", "Te", "Te", "Ir", "Ir", "Ir", "Ir", "Te", "Te", "Te", "Te"], "cartesian_positions_angstrom": [[0.226, 3.526, -15.588], [-3.76, 4.85, -15.463], [-0.51, 7.629, -15.446], [3.332, 6.321, -15.433], [-1.348, 5.312, -14.284], [2.55, 4.008, -14.253], [-0.551, 1.285, -14.243], [-4.517, 2.636, -13.901], [-2.027, 3.059, -13.03], [0.901, 5.701, -12.998], [-2.916, 7.044, -12.894], [1.725, 1.878, -13.006], [-1.599, 2.77, -10.443], [0.075, 5.449, -10.432], [-3.141, 5.516, -10.469], [1.565, 2.659, -10.442], [-1.562, 0.933, -9.939], [0.015, 3.623, -9.956], [3.116, 3.622, -9.923], [-3.195, 3.684, -9.962], [-1.527, 6.317, -9.908], [1.615, 6.406, -9.888], [-6.309, 3.558, -9.931], [3.158, 5.449, -10.226], [-4.718, 2.733, -10.548], [-0.036, -0.054, -10.435], [0.006, 3.632, -7.916], [3.138, 3.61, -7.879], [-1.561, 6.341, -7.895], [-3.164, 3.643, -7.928], [3.153, 5.446, -7.316], [1.574, 6.383, -7.871], [6.292, 5.436, -7.29], [-6.291, 3.606, -7.912], [-4.715, 2.739, -7.272], [-1.582, 2.742, -7.312], [0.015, 5.442, -7.291], [-3.142, 5.448, -7.294], [1.563, 2.702, -7.302], [-1.553, 0.922, -7.878], [-4.715, 2.729, -5.354], [-3.142, 5.446, -5.364], [-1.574, 2.73, -5.371], [0.005, 5.444, -5.362], [0.003, -0.004, -5.36], [1.57, 2.717, -5.367], [3.149, 5.446, -5.368], [-6.292, 3.629, -4.829], [3.144, 3.63, -4.842], [-3.143, 3.633, -4.829], [-1.571, 6.352, -4.834], [-1.572, 0.909, -4.843], [0.0, 3.628, -4.835], [1.577, 6.355, -4.837], [-6.291, 3.632, -2.846], [3.145, 3.632, -2.846], [-3.145, 3.632, -2.846], [-1.573, 6.356, -2.846], [-1.573, 0.908, -2.846], [0.0, 3.632, -2.846], [1.573, 6.356, -2.846], [-4.718, 2.724, -2.178], [-3.145, 5.448, -2.178], [-1.573, 2.724, -2.178], [0.0, 5.448, -2.178], [0.0, 0.0, -2.178], [1.573, 2.724, -2.178], [3.145, 5.448, -2.178], [-4.718, 2.724, -0.286], [-3.145, 5.448, -0.286], [-1.573, 2.724, -0.286], [0.0, 5.448, -0.286], [0.0, 0.0, -0.286], [1.573, 2.724, -0.286], [3.145, 5.448, -0.286], [-6.291, 3.632, 0.286], [3.145, 3.632, 0.286], [-3.145, 3.632, 0.286], [-1.573, 6.356, 0.286], [-1.573, 0.908, 0.286], [0.0, 3.632, 0.286], [1.573, 6.356, 0.286], [-6.291, 3.632, 2.252], [3.145, 3.632, 2.252], [-3.145, 3.632, 2.252], [-1.573, 6.356, 2.252], [-1.573, 0.908, 2.252], [0.0, 3.632, 2.252], [1.573, 6.356, 2.252], [-4.718, 2.724, 2.919], [-3.145, 5.448, 2.919], [-1.573, 2.724, 2.919], [0.0, 5.448, 2.919], [0.0, 0.0, 2.919], [1.573, 2.724, 2.919], [3.145, 5.448, 2.919], [-4.717, 2.727, 4.806], [-3.147, 5.45, 4.813], [-1.571, 2.721, 4.812], [0.001, 5.447, 4.813], [-0.0, 0.002, 4.819], [1.575, 2.724, 4.808], [3.147, 5.45, 4.81], [-6.283, 3.637, 5.394], [3.138, 3.635, 5.396], [-3.147, 3.629, 5.384], [-1.574, 6.353, 5.375], [-1.58, 0.908, 5.394], [0.004, 3.625, 5.392], [1.575, 6.362, 5.387], [-3.144, 3.63, 7.334], [0.01, 3.623, 7.35], [-6.286, 3.64, 7.353], [3.128, 3.636, 7.356], [-1.573, 6.359, 7.333], [-1.587, 0.911, 7.362], [1.583, 6.362, 7.339], [-7.861, 2.733, 7.96], [0.015, 5.449, 7.969], [-3.159, 5.442, 7.979], [3.124, 5.444, 8.052], [-1.574, 2.74, 8.018], [-4.711, 2.728, 8.056], [1.575, 2.718, 8.082], [6.222, 5.41, 9.842], [-0.053, 5.498, 9.833], [-3.074, 5.48, 9.845], [-1.547, 2.671, 9.908], [3.186, 5.466, 9.96], [-4.727, 2.739, 9.938], [1.574, 2.72, 9.982], [-1.567, 6.367, 10.377], [-1.564, 0.906, 10.419], [1.546, 6.364, 10.516], [-3.118, 3.647, 10.496], [-0.003, 3.682, 10.483], [3.193, 3.612, 10.537], [-6.336, 3.591, 10.525], [-0.227, 4.144, 12.333], [3.743, 3.494, 12.38], [-6.751, 3.048, 12.34], [-2.856, 3.834, 12.669], [4.926, 5.612, 13.402], [1.2, 6.401, 12.699], [1.538, 2.638, 13.691], [-2.189, 3.798, 16.273], [4.894, 5.147, 16.45], [0.925, 6.498, 16.28], [1.728, 2.428, 16.685], [-6.909, 2.847, 17.58], [-2.995, 1.534, 17.513], [-3.737, 5.587, 17.564], [0.14, 4.266, 17.584], [-4.517, 3.286, 18.854], [-0.683, 1.976, 18.889], [-1.4, 6.032, 18.878], [2.527, 4.75, 18.88], [0.97, 6.591, 21.631], [4.902, 5.225, 21.624], [-2.17, 3.865, 21.631], [1.756, 2.501, 21.63], [-6.894, 2.955, 22.86], [-2.958, 1.592, 22.855], [-3.745, 5.678, 22.854], [0.186, 4.322, 22.858], [-4.534, 3.4, 24.07], [-0.605, 2.047, 24.07], [-1.394, 6.13, 24.086], [2.544, 4.764, 24.072]]}, "structure_relaxed_in_r2scan": {"lattice_angstrom": [[6.291, 5.448, 0.0], [-7.864, 2.724, 0.0], [1.746, -1.397, 42.364]], "species": ["Te", "Te", "Te", "Te", "Ir", "Ir", "Ir", "Ir", "Te", "Te", "Te", "Te", "Al", "Al", "Al", "Al", "N", "N", "N", "N", "N", "N", "N", "Al", "Al", "Al", "Ga", "Ga", "Ga", "Ga", "N", "Ga", "N", "Ga", "N", "N", "N", "N", "N", "Ga", "Al", "Al", "Al", "Al", "Al", "Al", "Al", "N", "N", "N", "N", "N", "N", "N", "Ga", "Ga", "Ga", "Ga", "Ga", "Ga", "Ga", "N", "N", "N", "N", "N", "N", "N", "Al", "Al", "Al", "Al", "Al", "Al", "Al", "N", "N", "N", "N", "N", "N", "N", "Ga", "Ga", "Ga", "Ga", "Ga", "Ga", "Ga", "N", "N", "N", "N", "N", "N", "N", "Al", "Al", "Al", "Al", "Al", "Al", "Al", "N", "N", "N", "N", "N", "N", "N", "Ga", "Ga", "Ga", "Ga", "Ga", "Ga", "Ga", "N", "N", "N", "N", "N", "N", "N", "Al", "Al", "Al", "Al", "Al", "Al", "Al", "N", "N", "N", "N", "N", "N", "N", "Ga", "Ga", "Ga", "Te", "Te", "Te", "Te", "Te", "Te", "Te", "Te", "Ir", "Ir", "Ir", "Ir", "Te", "Te", "Te", "Te", "Te", "Te", "Te", "Te", "Ir", "Ir", "Ir", "Ir", "Te", "Te", "Te", "Te"], "cartesian_positions_angstrom": [[-0.038, 3.69, -15.581], [-4.006, 5.002, -15.401], [-0.758, 7.76, -15.376], [3.084, 6.458, -15.395], [-1.599, 5.442, -14.212], [2.296, 4.147, -14.237], [-0.793, 1.449, -14.211], [-4.773, 2.764, -13.725], [-2.252, 3.19, -12.958], [0.644, 5.813, -12.985], [-3.158, 7.344, -12.747], [1.49, 2.026, -12.987], [-1.622, 2.78, -10.427], [0.058, 5.457, -10.433], [-3.152, 5.507, -10.469], [1.538, 2.671, -10.431], [-1.564, 0.957, -9.875], [-0.009, 3.635, -9.905], [3.103, 3.618, -9.892], [-3.217, 3.684, -9.922], [-1.545, 6.327, -9.884], [1.646, 6.384, -9.94], [-6.307, 3.556, -9.942], [3.209, 5.428, -10.462], [-4.722, 2.727, -10.695], [-0.058, -0.038, -10.467], [-0.003, 3.633, -7.919], [3.13, 3.627, -7.914], [-1.565, 6.345, -7.911], [-3.184, 3.646, -7.948], [3.148, 5.448, -7.279], [1.601, 6.378, -7.956], [6.289, 5.442, -7.277], [-6.288, 3.593, -7.958], [-4.722, 2.722, -7.267], [-1.593, 2.747, -7.284], [0.027, 5.454, -7.288], [-3.15, 5.453, -7.276], [1.562, 2.695, -7.291], [-1.569, 0.924, -7.906], [-4.72, 2.723, -5.372], [-3.148, 5.448, -5.375], [-1.58, 2.732, -5.378], [0.009, 5.45, -5.38], [0.0, -0.001, -5.375], [1.569, 2.714, -5.382], [3.144, 5.449, -5.376], [-6.292, 3.629, -4.812], [3.141, 3.631, -4.82], [-3.149, 3.634, -4.812], [-1.57, 6.353, -4.82], [-1.573, 0.911, -4.82], [0.0, 3.632, -4.822], [1.575, 6.357, -4.812], [-6.291, 3.632, -2.846], [3.145, 3.632, -2.846], [-3.145, 3.632, -2.846], [-1.573, 6.356, -2.846], [-1.573, 0.908, -2.846], [0.0, 3.632, -2.846], [1.573, 6.356, -2.846], [-4.718, 2.724, -2.178], [-3.145, 5.448, -2.178], [-1.573, 2.724, -2.178], [0.0, 5.448, -2.178], [0.0, 0.0, -2.178], [1.573, 2.724, -2.178], [3.145, 5.448, -2.178], [-4.718, 2.724, -0.286], [-3.145, 5.448, -0.286], [-1.573, 2.724, -0.286], [0.0, 5.448, -0.286], [0.0, 0.0, -0.286], [1.573, 2.724, -0.286], [3.145, 5.448, -0.286], [-6.291, 3.632, 0.286], [3.145, 3.632, 0.286], [-3.145, 3.632, 0.286], [-1.573, 6.356, 0.286], [-1.573, 0.908, 0.286], [0.0, 3.632, 0.286], [1.573, 6.356, 0.286], [-6.291, 3.632, 2.252], [3.145, 3.632, 2.252], [-3.145, 3.632, 2.252], [-1.573, 6.356, 2.252], [-1.573, 0.908, 2.252], [0.0, 3.632, 2.252], [1.573, 6.356, 2.252], [-4.718, 2.724, 2.919], [-3.145, 5.448, 2.919], [-1.573, 2.724, 2.919], [0.0, 5.448, 2.919], [0.0, 0.0, 2.919], [1.573, 2.724, 2.919], [3.145, 5.448, 2.919], [-4.716, 2.729, 4.812], [-3.146, 5.453, 4.82], [-1.569, 2.724, 4.822], [0.004, 5.45, 4.821], [0.0, 0.006, 4.83], [1.577, 2.727, 4.813], [3.148, 5.455, 4.82], [-6.279, 3.642, 5.385], [3.14, 3.638, 5.386], [-3.145, 3.634, 5.373], [-1.571, 6.356, 5.366], [-1.578, 0.914, 5.388], [0.01, 3.63, 5.382], [1.577, 6.368, 5.38], [-3.141, 3.639, 7.335], [0.021, 3.631, 7.353], [-6.275, 3.648, 7.357], [3.13, 3.641, 7.36], [-1.566, 6.361, 7.335], [-1.582, 0.92, 7.376], [1.587, 6.37, 7.346], [-7.849, 2.737, 7.931], [0.02, 5.454, 7.954], [-3.155, 5.451, 7.964], [3.13, 5.445, 8.023], [-1.567, 2.758, 7.992], [-4.703, 2.738, 8.04], [1.58, 2.723, 8.078], [6.229, 5.422, 9.826], [-0.03, 5.514, 9.841], [-3.065, 5.489, 9.844], [-1.545, 2.684, 9.896], [3.189, 5.488, 9.955], [-4.716, 2.728, 9.943], [1.582, 2.725, 9.999], [-1.557, 6.381, 10.35], [-1.55, 0.922, 10.344], [1.561, 6.364, 10.484], [-3.112, 3.661, 10.476], [0.001, 3.692, 10.471], [3.207, 3.624, 10.519], [-6.327, 3.591, 10.512], [-0.225, 4.132, 12.328], [3.748, 3.528, 12.369], [-6.758, 3.028, 12.322], [-2.856, 3.836, 12.667], [4.958, 5.58, 13.428], [1.148, 6.395, 12.836], [1.553, 2.639, 13.647], [-2.429, 3.638, 16.259], [4.652, 4.96, 16.47], [0.702, 6.338, 16.272], [1.489, 2.234, 16.686], [-7.152, 2.673, 17.584], [-3.215, 1.367, 17.501], [-3.98, 5.402, 17.572], [-0.08, 4.089, 17.562], [-4.748, 3.113, 18.89], [-0.916, 1.833, 18.888], [-1.63, 5.861, 18.895], [2.298, 4.592, 18.877], [0.826, 6.345, 21.67], [4.753, 4.973, 21.654], [-2.313, 3.617, 21.658], [1.6, 2.247, 21.656], [-7.034, 2.715, 22.901], [-3.097, 1.349, 22.92], [-3.886, 5.434, 22.89], [0.052, 4.072, 22.903], [-4.673, 3.17, 24.14], [-0.724, 1.809, 24.137], [-1.526, 5.888, 24.166], [2.418, 4.516, 24.137]]}}, {"contact_face": "(10-10)", "contact_strains_percent": [6.0, -1.8], "area_angstrom2": 68.5, "formula": "Al40Ga34Ir12N72Te27", "electron_barrier_eV": 2.87, "hole_barrier_eV": 1.32, "interface_energy_J_per_m2": 2.09, "rough_electron_barrier_at_the_opposite_face_eV": 0.68, "k_mesh": [6, 2, 1], "largest_force_eV_per_angstrom": 0.055, "relaxation_settled": true, "thickest_mixed_layer_angstrom": 0.0, "contact_atoms": 39, "contact_atoms_over_3.6_angstrom_from_the_semiconductors": 27, "structure_from_the_learned_potential": {"lattice_angstrom": [[4.718, 2.724, 0.0], [-6.291, 10.896, 0.0], [0.739, 4.617, 38.75]], "species": ["Ir", "Ir", "Ir", "Te", "Te", "Te", "Te", "Te", "Te", "Al", "Al", "Al", "Al", "Al", "Al", "N", "N", "N", "N", "N", "N", "N", "N", "Al", "Al", "Ga", "Ga", "Ga", "Ga", "Ga", "Ga", "Ga", "N", "Ga", "N", "N", "N", "N", "N", "N", "N", "Al", "Al", "Al", "Al", "Al", "Al", "Al", "Al", "N", "N", "N", "N", "N", "N", "N", "N", "Ga", "Ga", "Ga", "Ga", "Ga", "Ga", "Ga", "Ga", "N", "N", "N", "N", "N", "N", "N", "N", "Al", "Al", "Al", "Al", "Al", "Al", "Al", "Al", "N", "N", "N", "N", "N", "N", "N", "N", "Ga", "Ga", "Ga", "Ga", "Ga", "Ga", "Ga", "Ga", "N", "N", "N", "N", "N", "N", "N", "N", "Al", "Al", "Al", "Al", "Al", "Al", "Al", "Al", "N", "N", "N", "N", "N", "N", "N", "N", "Ga", "Ga", "Ga", "Ga", "Ga", "Ga", "Ga", "Ga", "N", "N", "N", "N", "N", "N", "N", "N", "Al", "Al", "Al", "Al", "Al", "Al", "Al", "Al", "N", "N", "N", "N", "N", "N", "N", "N", "Ga", "Ga", "Te", "Te", "Te", "Ir", "Ir", "Ir", "Te", "Te", "Te", "Te", "Te", "Te", "Ir", "Ir", "Ir", "Te", "Te", "Te", "Te", "Te", "Te", "Ir", "Ir", "Ir", "Te", "Te", "Te", "Te", "Te", "Te"], "cartesian_positions_angstrom": [[3.258, 2.466, -14.728], [1.094, 6.073, -14.57], [-0.965, 9.756, -14.724], [-1.065, 7.46, -13.378], [1.217, 3.529, -13.377], [-3.046, 10.965, -13.459], [0.203, 0.546, -12.96], [-4.148, 8.07, -12.96], [-2.07, 4.252, -12.65], [-3.092, 10.925, -10.55], [1.562, 2.797, -10.554], [3.087, 5.493, -10.468], [1.583, 8.096, -10.467], [0.007, 0.037, -10.437], [-4.68, 8.154, -10.438], [1.624, 0.955, -9.997], [-1.538, 11.821, -9.957], [3.128, 3.667, -9.944], [-3.078, 9.096, -9.999], [0.022, 9.042, -9.941], [-0.019, 3.6, -9.881], [-1.609, 6.352, -9.88], [1.539, 6.334, -9.744], [-1.514, 8.123, -10.553], [-0.026, 5.431, -10.022], [-1.561, 11.808, -7.94], [1.598, 0.917, -7.961], [3.137, 3.632, -7.935], [-0.002, 9.07, -7.934], [-3.124, 9.096, -7.962], [-0.0, 3.576, -7.855], [1.584, 6.36, -7.792], [-1.576, 8.192, -7.282], [-1.619, 6.381, -7.854], [-0.032, 5.428, -7.3], [0.014, 0.012, -7.333], [0.02, 10.9, -7.332], [-3.134, 10.901, -7.319], [1.591, 2.71, -7.282], [3.147, 5.421, -7.243], [1.551, 8.184, -7.243], [0.005, 10.902, -5.393], [-3.141, 10.897, -5.387], [1.563, 8.182, -5.34], [-1.575, 8.186, -5.363], [3.15, 5.432, -5.34], [-0.011, 5.44, -5.36], [0.009, -0.001, -5.393], [1.585, 2.712, -5.363], [-1.569, 11.804, -4.845], [-4.715, 11.797, -4.832], [-0.006, 9.091, -4.822], [-3.149, 9.085, -4.833], [1.568, 6.352, -4.83], [-1.573, 6.361, -4.826], [3.153, 3.618, -4.822], [0.005, 3.626, -4.826], [-1.573, 11.804, -2.846], [-4.718, 11.804, -2.846], [0.0, 9.08, -2.846], [-3.145, 9.08, -2.846], [1.573, 6.356, -2.846], [-1.573, 6.356, -2.846], [3.145, 3.632, -2.846], [0.0, 3.632, -2.846], [0.0, 10.896, -2.178], [-3.145, 10.896, -2.178], [1.573, 8.172, -2.178], [-1.573, 8.172, -2.178], [3.145, 5.448, -2.178], [0.0, 5.448, -2.178], [0.0, 0.0, -2.178], [1.573, 2.724, -2.178], [0.0, 10.896, -0.286], [-3.145, 10.896, -0.286], [1.573, 8.172, -0.286], [-1.573, 8.172, -0.286], [3.145, 5.448, -0.286], [0.0, 5.448, -0.286], [0.0, 0.0, -0.286], [1.573, 2.724, -0.286], [-1.573, 11.804, 0.286], [-4.718, 11.804, 0.286], [0.0, 9.08, 0.286], [-3.145, 9.08, 0.286], [1.573, 6.356, 0.286], [-1.573, 6.356, 0.286], [3.145, 3.632, 0.286], [0.0, 3.632, 0.286], [-1.573, 11.804, 2.252], [-4.718, 11.804, 2.252], [0.0, 9.08, 2.252], [-3.145, 9.08, 2.252], [1.573, 6.356, 2.252], [-1.573, 6.356, 2.252], [3.145, 3.632, 2.252], [0.0, 3.632, 2.252], [0.0, 10.896, 2.919], [-3.145, 10.896, 2.919], [1.573, 8.172, 2.919], [-1.573, 8.172, 2.919], [3.145, 5.448, 2.919], [0.0, 5.448, 2.919], [0.0, 0.0, 2.919], [1.573, 2.724, 2.919], [-0.01, 10.915, 4.813], [-3.144, 10.901, 4.832], [1.579, 8.18, 4.812], [-1.578, 8.186, 4.803], [3.153, 5.431, 4.801], [0.005, 5.44, 4.797], [-0.001, -0.01, 4.839], [1.577, 2.713, 4.824], [-1.582, 11.804, 5.45], [-4.722, 11.799, 5.429], [-0.008, 9.102, 5.34], [-3.158, 9.09, 5.399], [1.587, 6.338, 5.332], [-1.552, 6.368, 5.337], [3.143, 3.623, 5.426], [0.001, 3.615, 5.385], [-0.016, 9.131, 7.282], [-0.005, 3.616, 7.339], [-3.169, 9.088, 7.372], [1.594, 6.327, 7.264], [3.143, 3.624, 7.404], [-4.728, 11.78, 7.408], [-1.526, 6.39, 7.287], [-1.58, 11.791, 7.469], [1.578, 8.173, 7.755], [0.036, 5.436, 7.933], [-1.562, 8.21, 7.941], [-1.577, 2.733, 8.057], [1.549, 2.712, 8.076], [-4.701, 8.161, 8.091], [-0.016, 0.011, 8.108], [-3.177, 10.876, 8.127], [-3.067, 5.504, 9.565], [-0.022, 5.549, 9.822], [-1.504, 8.112, 9.834], [3.058, 5.536, 9.957], [1.516, 2.738, 9.953], [-0.009, 10.832, 10.058], [-1.6, 13.538, 10.024], [-3.074, 10.862, 10.06], [-1.595, 6.34, 10.209], [1.506, 6.503, 10.418], [-1.548, 11.77, 10.516], [0.097, 8.953, 10.414], [-0.058, 3.725, 10.516], [3.068, 3.664, 10.522], [-3.066, 8.973, 10.578], [1.546, 0.911, 10.611], [1.004, 7.91, 11.856], [2.87, 3.759, 12.412], [-0.128, 4.318, 12.635], [1.723, 1.076, 12.779], [-2.494, 8.51, 12.675], [-0.422, 2.105, 13.947], [-2.446, 5.904, 13.734], [-4.472, 9.557, 13.964], [2.237, 6.242, 15.019], [4.35, 2.409, 15.158], [0.243, 9.811, 14.961], [0.908, 2.905, 16.202], [-3.299, 10.206, 16.177], [-1.153, 6.584, 16.064], [0.89, 0.465, 17.363], [-3.293, 7.758, 17.247], [-1.231, 4.16, 17.262], [3.412, 4.422, 18.393], [-0.729, 11.611, 18.468], [1.363, 8.057, 18.425], [2.174, 1.162, 19.55], [-2.06, 8.456, 19.494], [0.019, 4.847, 19.486], [-4.175, 9.607, 20.704], [-2.103, 6.042, 20.679], [-0.01, 2.375, 20.598], [4.733, 2.697, 21.858], [0.549, 9.945, 21.981], [2.646, 6.333, 21.852], [-2.885, 10.316, 22.867], [-0.847, 6.802, 22.856], [1.311, 3.128, 22.716]]}, "structure_relaxed_in_r2scan": {"lattice_angstrom": [[4.718, 2.724, 0.0], [-6.291, 10.896, 0.0], [0.526, 4.54, 38.719]], "species": ["Ir", "Ir", "Ir", "Te", "Te", "Te", "Te", "Te", "Te", "Al", "Al", "Al", "Al", "Al", "Al", "N", "N", "N", "N", "N", "N", "N", "N", "Al", "Al", "Ga", "Ga", "Ga", "Ga", "Ga", "Ga", "Ga", "N", "Ga", "N", "N", "N", "N", "N", "N", "N", "Al", "Al", "Al", "Al", "Al", "Al", "Al", "Al", "N", "N", "N", "N", "N", "N", "N", "N", "Ga", "Ga", "Ga", "Ga", "Ga", "Ga", "Ga", "Ga", "N", "N", "N", "N", "N", "N", "N", "N", "Al", "Al", "Al", "Al", "Al", "Al", "Al", "Al", "N", "N", "N", "N", "N", "N", "N", "N", "Ga", "Ga", "Ga", "Ga", "Ga", "Ga", "Ga", "Ga", "N", "N", "N", "N", "N", "N", "N", "N", "Al", "Al", "Al", "Al", "Al", "Al", "Al", "Al", "N", "N", "N", "N", "N", "N", "N", "N", "Ga", "Ga", "Ga", "Ga", "Ga", "Ga", "Ga", "Ga", "N", "N", "N", "N", "N", "N", "N", "N", "Al", "Al", "Al", "Al", "Al", "Al", "Al", "Al", "N", "N", "N", "N", "N", "N", "N", "N", "Ga", "Ga", "Te", "Te", "Te", "Ir", "Ir", "Ir", "Te", "Te", "Te", "Te", "Te", "Te", "Ir", "Ir", "Ir", "Te", "Te", "Te", "Te", "Te", "Te", "Ir", "Ir", "Ir", "Te", "Te", "Te", "Te", "Te", "Te"], "cartesian_positions_angstrom": [[3.362, 2.524, -14.727], [1.318, 6.203, -14.596], [-0.848, 9.844, -14.714], [-0.825, 7.492, -13.406], [1.342, 3.71, -13.413], [-2.957, 11.007, -13.453], [0.216, 0.664, -12.893], [-4.03, 8.055, -12.896], [-1.866, 4.371, -12.64], [-3.09, 10.93, -10.558], [1.552, 2.791, -10.542], [3.095, 5.469, -10.511], [1.568, 8.116, -10.508], [0.011, 0.036, -10.43], [-4.681, 8.168, -10.43], [1.628, 0.954, -9.96], [-1.538, 11.825, -9.917], [3.122, 3.655, -9.913], [-3.076, 9.107, -9.96], [0.012, 9.052, -9.917], [-0.03, 3.6, -9.876], [-1.614, 6.348, -9.877], [1.489, 6.307, -9.847], [-1.522, 8.123, -10.543], [-0.07, 5.408, -10.332], [-1.566, 11.809, -7.94], [1.597, 0.924, -7.965], [3.128, 3.639, -7.939], [-0.002, 9.064, -7.941], [-3.118, 9.095, -7.965], [-0.012, 3.607, -7.901], [1.544, 6.339, -7.891], [-1.576, 8.176, -7.272], [-1.6, 6.359, -7.901], [-0.032, 5.43, -7.263], [0.01, 0.016, -7.312], [0.019, 10.898, -7.313], [-3.138, 10.901, -7.292], [1.573, 2.719, -7.271], [3.128, 5.441, -7.263], [1.558, 8.162, -7.264], [0.004, 10.899, -5.394], [-3.145, 10.897, -5.385], [1.564, 8.17, -5.367], [-1.577, 8.176, -5.372], [3.139, 5.441, -5.366], [-0.013, 5.441, -5.365], [0.004, 0.002, -5.394], [1.574, 2.718, -5.372], [-1.57, 11.806, -4.83], [-4.717, 11.8, -4.819], [-0.004, 9.085, -4.818], [-3.148, 9.083, -4.82], [1.564, 6.352, -4.813], [-1.58, 6.358, -4.812], [3.147, 3.626, -4.817], [-0.003, 3.625, -4.812], [-1.573, 11.804, -2.846], [-4.718, 11.804, -2.846], [0.0, 9.08, -2.846], [-3.145, 9.08, -2.846], [1.573, 6.356, -2.846], [-1.573, 6.356, -2.846], [3.145, 3.632, -2.846], [0.0, 3.632, -2.846], [0.0, 10.896, -2.178], [-3.145, 10.896, -2.178], [1.573, 8.172, -2.178], [-1.573, 8.172, -2.178], [3.145, 5.448, -2.178], [0.0, 5.448, -2.178], [0.0, 0.0, -2.178], [1.573, 2.724, -2.178], [0.0, 10.896, -0.286], [-3.145, 10.896, -0.286], [1.573, 8.172, -0.286], [-1.573, 8.172, -0.286], [3.145, 5.448, -0.286], [0.0, 5.448, -0.286], [0.0, 0.0, -0.286], [1.573, 2.724, -0.286], [-1.573, 11.804, 0.286], [-4.718, 11.804, 0.286], [0.0, 9.08, 0.286], [-3.145, 9.08, 0.286], [1.573, 6.356, 0.286], [-1.573, 6.356, 0.286], [3.145, 3.632, 0.286], [0.0, 3.632, 0.286], [-1.573, 11.804, 2.252], [-4.718, 11.804, 2.252], [0.0, 9.08, 2.252], [-3.145, 9.08, 2.252], [1.573, 6.356, 2.252], [-1.573, 6.356, 2.252], [3.145, 3.632, 2.252], [0.0, 3.632, 2.252], [0.0, 10.896, 2.919], [-3.145, 10.896, 2.919], [1.573, 8.172, 2.919], [-1.573, 8.172, 2.919], [3.145, 5.448, 2.919], [0.0, 5.448, 2.919], [0.0, 0.0, 2.919], [1.573, 2.724, 2.919], [-0.008, 10.912, 4.822], [-3.141, 10.898, 4.837], [1.58, 8.179, 4.818], [-1.575, 8.185, 4.811], [3.157, 5.432, 4.808], [0.009, 5.441, 4.804], [0.002, -0.011, 4.846], [1.581, 2.712, 4.83], [-1.578, 11.802, 5.442], [-4.716, 11.796, 5.418], [-0.002, 9.099, 5.342], [-3.154, 9.088, 5.392], [1.591, 6.342, 5.329], [-1.551, 6.367, 5.332], [3.148, 3.625, 5.415], [0.006, 3.617, 5.374], [-0.006, 9.124, 7.298], [0.006, 3.615, 7.336], [-3.164, 9.085, 7.373], [1.603, 6.334, 7.272], [3.154, 3.624, 7.403], [-4.718, 11.772, 7.404], [-1.525, 6.387, 7.288], [-1.574, 11.788, 7.47], [1.59, 8.175, 7.778], [0.041, 5.438, 7.915], [-1.56, 8.203, 7.933], [-1.567, 2.734, 8.036], [1.563, 2.706, 8.041], [-4.696, 8.159, 8.079], [-0.005, 0.006, 8.094], [-3.166, 10.871, 8.117], [-3.05, 5.504, 9.606], [-0.005, 5.549, 9.808], [-1.505, 8.112, 9.832], [3.077, 5.53, 9.944], [1.543, 2.725, 9.922], [-0.012, 10.829, 10.053], [-1.595, 13.542, 10.027], [-3.077, 10.854, 10.062], [-1.569, 6.346, 10.228], [1.522, 6.494, 10.414], [-1.548, 11.767, 10.504], [0.09, 8.954, 10.396], [-0.02, 3.712, 10.462], [3.088, 3.666, 10.479], [-3.071, 8.963, 10.587], [1.559, 0.905, 10.596], [0.881, 7.863, 11.881], [2.779, 3.819, 12.374], [0.008, 4.258, 12.554], [1.714, 1.06, 12.766], [-2.55, 8.484, 12.689], [-0.42, 2.105, 13.884], [-2.611, 5.968, 13.759], [-4.594, 9.525, 13.897], [2.22, 6.241, 14.984], [4.257, 2.436, 15.098], [0.096, 9.815, 14.983], [0.835, 2.911, 16.148], [-3.392, 10.175, 16.11], [-1.239, 6.595, 16.013], [0.843, 0.47, 17.28], [-3.368, 7.764, 17.214], [-1.291, 4.172, 17.223], [3.388, 4.439, 18.379], [-0.773, 11.638, 18.45], [1.303, 8.063, 18.404], [2.095, 1.172, 19.478], [-2.122, 8.458, 19.446], [-0.049, 4.868, 19.449], [-4.196, 9.649, 20.659], [-2.153, 6.06, 20.642], [-0.043, 2.405, 20.575], [4.694, 2.726, 21.814], [0.521, 9.993, 21.938], [2.593, 6.334, 21.808], [-2.936, 10.396, 22.825], [-0.867, 6.778, 22.811], [1.242, 3.146, 22.73]]}}, {"contact_face": "(10-10)", "contact_strains_percent": [6.0, -1.8], "area_angstrom2": 68.5, "formula": "Al40Ga33Ir11N72Te27", "electron_barrier_eV": 3.19, "hole_barrier_eV": 0.99, "interface_energy_J_per_m2": 2.17, "rough_electron_barrier_at_the_opposite_face_eV": 0.61, "k_mesh": [6, 2, 1], "largest_force_eV_per_angstrom": 0.105, "relaxation_settled": true, "thickest_mixed_layer_angstrom": 0.0, "contact_atoms": 38, "contact_atoms_over_3.6_angstrom_from_the_semiconductors": 25, "structure_from_the_learned_potential": {"lattice_angstrom": [[4.718, 2.724, 0.0], [-6.291, 10.896, 0.0], [-2.796, 5.069, 38.234]], "species": ["Ir", "Ir", "Ir", "Te", "Te", "Te", "Te", "Te", "Te", "Al", "Al", "Al", "Al", "Al", "Al", "N", "N", "N", "N", "N", "N", "N", "N", "Al", "Al", "Ga", "Ga", "Ga", "Ga", "Ga", "Ga", "Ga", "Ga", "N", "N", "N", "N", "N", "N", "N", "N", "Al", "Al", "Al", "Al", "Al", "Al", "Al", "Al", "N", "N", "N", "N", "N", "N", "N", "N", "Ga", "Ga", "Ga", "Ga", "Ga", "Ga", "Ga", "Ga", "N", "N", "N", "N", "N", "N", "N", "N", "Al", "Al", "Al", "Al", "Al", "Al", "Al", "Al", "N", "N", "N", "N", "N", "N", "N", "N", "Ga", "Ga", "Ga", "Ga", "Ga", "Ga", "Ga", "Ga", "N", "N", "N", "N", "N", "N", "N", "N", "Al", "Al", "Al", "Al", "Al", "Al", "Al", "Al", "N", "N", "N", "N", "N", "N", "N", "N", "Ga", "Ga", "Ga", "Ga", "Ga", "Ga", "Ga", "Ga", "N", "N", "N", "N", "N", "N", "N", "N", "Al", "Al", "Al", "Al", "Al", "Al", "Al", "Al", "N", "N", "N", "N", "N", "N", "N", "N", "Ga", "Te", "Te", "Te", "Ir", "Ir", "Te", "Te", "Te", "Te", "Te", "Te", "Ir", "Ir", "Ir", "Te", "Te", "Te", "Te", "Te", "Te", "Ir", "Ir", "Ir", "Te", "Te", "Te", "Te", "Te", "Te"], "cartesian_positions_angstrom": [[-3.789, 11.099, -14.801], [-1.721, 7.512, -14.792], [0.074, 3.678, -14.709], [-1.564, 9.996, -13.783], [0.15, 6.008, -13.358], [2.136, 2.572, -13.366], [3.098, 5.425, -13.048], [-0.278, 12.95, -12.625], [1.645, 9.627, -12.617], [1.625, 2.711, -10.496], [0.018, 5.495, -10.492], [-4.735, 8.158, -10.538], [-1.522, 2.75, -10.426], [-3.131, 5.471, -10.396], [-6.26, 10.892, -10.399], [0.065, 3.666, -9.997], [1.599, 6.371, -9.948], [3.174, 3.642, -9.95], [-3.194, 9.049, -9.862], [-1.535, 6.325, -9.833], [1.568, 0.951, -9.837], [-1.634, 11.754, -9.972], [-0.072, 9.047, -9.97], [-3.242, 10.831, -10.462], [-1.674, 8.116, -10.459], [0.029, 3.646, -7.934], [3.156, 3.63, -7.914], [1.578, 6.363, -7.912], [-1.588, 11.779, -7.935], [-0.028, 9.076, -7.934], [1.579, 0.92, -7.872], [-1.557, 6.352, -7.87], [-3.162, 9.068, -7.89], [-3.15, 10.888, -7.273], [-1.581, 8.17, -7.272], [-1.551, 2.734, -7.323], [1.581, 2.743, -7.281], [0.023, 5.442, -7.28], [4.717, 2.707, -7.303], [1.559, 8.177, -7.302], [-0.02, 10.883, -7.292], [-0.007, 10.891, -5.371], [-3.144, 10.893, -5.362], [1.568, 8.173, -5.374], [-1.574, 8.172, -5.362], [3.154, 5.451, -5.381], [0.009, 5.445, -5.363], [0.0, -0.007, -5.375], [1.576, 2.73, -5.364], [-1.574, 11.802, -4.822], [-4.721, 11.805, -4.831], [-0.001, 9.077, -4.822], [-3.152, 9.075, -4.824], [1.58, 6.356, -4.832], [-1.572, 6.35, -4.83], [3.15, 3.636, -4.832], [0.002, 3.631, -4.825], [-1.573, 11.804, -2.846], [-4.718, 11.804, -2.846], [0.0, 9.08, -2.846], [-3.145, 9.08, -2.846], [1.573, 6.356, -2.846], [-1.573, 6.356, -2.846], [3.145, 3.632, -2.846], [0.0, 3.632, -2.846], [0.0, 10.896, -2.178], [-3.145, 10.896, -2.178], [1.573, 8.172, -2.178], [-1.573, 8.172, -2.178], [3.145, 5.448, -2.178], [0.0, 5.448, -2.178], [0.0, 0.0, -2.178], [1.573, 2.724, -2.178], [0.0, 10.896, -0.286], [-3.145, 10.896, -0.286], [1.573, 8.172, -0.286], [-1.573, 8.172, -0.286], [3.145, 5.448, -0.286], [0.0, 5.448, -0.286], [0.0, 0.0, -0.286], [1.573, 2.724, -0.286], [-1.573, 11.804, 0.286], [-4.718, 11.804, 0.286], [0.0, 9.08, 0.286], [-3.145, 9.08, 0.286], [1.573, 6.356, 0.286], [-1.573, 6.356, 0.286], [3.145, 3.632, 0.286], [0.0, 3.632, 0.286], [-1.573, 11.804, 2.252], [-4.718, 11.804, 2.252], [0.0, 9.08, 2.252], [-3.145, 9.08, 2.252], [1.573, 6.356, 2.252], [-1.573, 6.356, 2.252], [3.145, 3.632, 2.252], [0.0, 3.632, 2.252], [0.0, 10.896, 2.919], [-3.145, 10.896, 2.919], [1.573, 8.172, 2.919], [-1.573, 8.172, 2.919], [3.145, 5.448, 2.919], [0.0, 5.448, 2.919], [0.0, 0.0, 2.919], [1.573, 2.724, 2.919], [-0.001, 10.885, 4.813], [-3.149, 10.89, 4.802], [1.578, 8.173, 4.833], [-1.568, 8.163, 4.818], [3.149, 5.455, 4.82], [0.004, 5.452, 4.821], [-0.006, 0.004, 4.815], [1.573, 2.735, 4.814], [-1.58, 11.797, 5.358], [-4.716, 11.81, 5.364], [-0.005, 9.073, 5.391], [-3.146, 9.075, 5.376], [1.576, 6.352, 5.396], [-1.562, 6.353, 5.411], [3.141, 3.642, 5.386], [0.003, 3.64, 5.402], [-3.149, 9.056, 7.332], [1.569, 0.929, 7.312], [-1.588, 11.787, 7.303], [1.592, 6.355, 7.369], [0.013, 3.658, 7.378], [-0.021, 9.056, 7.371], [3.133, 3.662, 7.36], [-1.547, 6.349, 7.403], [-1.569, 13.608, 7.905], [-0.018, 10.899, 7.957], [-1.605, 8.164, 8.056], [-3.173, 10.885, 7.996], [1.574, 8.168, 7.979], [1.573, 2.723, 8.022], [-1.548, 2.751, 8.046], [0.048, 5.459, 8.106], [4.638, 2.719, 9.753], [-0.054, 10.809, 9.83], [-3.2, 10.884, 9.869], [-1.52, 8.132, 10.012], [-3.17, 5.539, 9.864], [1.628, 2.809, 9.941], [-1.47, 2.695, 9.966], [0.038, 5.461, 10.058], [3.202, 3.627, 10.387], [-1.62, 11.792, 10.343], [-1.571, 6.298, 10.465], [-0.008, 9.087, 10.4], [1.493, 0.91, 10.42], [-3.218, 9.076, 10.475], [1.694, 6.428, 10.565], [0.078, 3.648, 10.593], [-1.641, 11.884, 12.236], [0.754, 0.946, 12.396], [-3.579, 8.844, 12.553], [2.41, 7.214, 12.394], [0.06, 3.446, 12.88], [-3.408, 11.231, 13.769], [0.247, 5.891, 14.013], [2.572, 2.935, 14.139], [-1.199, 9.998, 14.713], [-4.612, 9.925, 15.813], [-0.456, 2.876, 15.466], [-2.614, 6.417, 15.868], [1.847, 1.739, 16.379], [-0.274, 5.311, 16.607], [-2.35, 8.891, 16.773], [-2.341, 11.464, 17.76], [1.919, 4.153, 17.639], [-0.093, 7.774, 17.7], [0.771, 1.107, 18.818], [-1.326, 4.71, 18.965], [-3.479, 8.282, 19.1], [0.854, 3.521, 19.988], [-1.241, 7.168, 20.106], [-3.435, 10.801, 20.065], [2.984, 2.335, 21.202], [0.897, 5.968, 21.196], [-1.36, 9.577, 21.349], [-0.306, 2.866, 22.274], [-2.497, 6.363, 22.249], [-4.704, 10.125, 22.251]]}, "structure_relaxed_in_r2scan": {"lattice_angstrom": [[4.718, 2.724, 0.0], [-6.291, 10.896, 0.0], [-2.814, 5.02, 38.188]], "species": ["Ir", "Ir", "Ir", "Te", "Te", "Te", "Te", "Te", "Te", "Al", "Al", "Al", "Al", "Al", "Al", "N", "N", "N", "N", "N", "N", "N", "N", "Al", "Al", "Ga", "Ga", "Ga", "Ga", "Ga", "Ga", "Ga", "Ga", "N", "N", "N", "N", "N", "N", "N", "N", "Al", "Al", "Al", "Al", "Al", "Al", "Al", "Al", "N", "N", "N", "N", "N", "N", "N", "N", "Ga", "Ga", "Ga", "Ga", "Ga", "Ga", "Ga", "Ga", "N", "N", "N", "N", "N", "N", "N", "N", "Al", "Al", "Al", "Al", "Al", "Al", "Al", "Al", "N", "N", "N", "N", "N", "N", "N", "N", "Ga", "Ga", "Ga", "Ga", "Ga", "Ga", "Ga", "Ga", "N", "N", "N", "N", "N", "N", "N", "N", "Al", "Al", "Al", "Al", "Al", "Al", "Al", "Al", "N", "N", "N", "N", "N", "N", "N", "N", "Ga", "Ga", "Ga", "Ga", "Ga", "Ga", "Ga", "Ga", "N", "N", "N", "N", "N", "N", "N", "N", "Al", "Al", "Al", "Al", "Al", "Al", "Al", "Al", "N", "N", "N", "N", "N", "N", "N", "N", "Ga", "Te", "Te", "Te", "Ir", "Ir", "Te", "Te", "Te", "Te", "Te", "Te", "Ir", "Ir", "Ir", "Te", "Te", "Te", "Te", "Te", "Te", "Ir", "Ir", "Ir", "Te", "Te", "Te", "Te", "Te", "Te"], "cartesian_positions_angstrom": [[-3.816, 11.088, -14.766], [-1.737, 7.497, -14.759], [0.116, 3.698, -14.702], [-1.608, 9.97, -13.662], [0.188, 6.046, -13.373], [2.186, 2.589, -13.377], [3.157, 5.462, -13.024], [-0.32, 12.94, -12.632], [1.606, 9.6, -12.627], [1.628, 2.71, -10.522], [0.016, 5.502, -10.521], [-4.745, 8.155, -10.577], [-1.516, 2.756, -10.423], [-3.137, 5.478, -10.415], [-6.26, 10.889, -10.417], [0.074, 3.674, -9.972], [1.6, 6.374, -9.934], [3.174, 3.646, -9.934], [-3.202, 9.048, -9.856], [-1.538, 6.334, -9.842], [1.572, 0.948, -9.842], [-1.64, 11.756, -9.956], [-0.076, 9.045, -9.954], [-3.238, 10.821, -10.493], [-1.684, 8.129, -10.491], [0.036, 3.652, -7.954], [3.158, 3.63, -7.934], [1.577, 6.367, -7.933], [-1.592, 11.776, -7.956], [-0.034, 9.076, -7.955], [1.581, 0.921, -7.896], [-1.557, 6.356, -7.896], [-3.168, 9.067, -7.909], [-3.152, 10.887, -7.265], [-1.584, 8.171, -7.265], [-1.549, 2.738, -7.319], [1.583, 2.744, -7.274], [0.022, 5.447, -7.274], [4.718, 2.707, -7.297], [1.559, 8.18, -7.296], [-0.025, 10.882, -7.284], [-0.009, 10.891, -5.379], [-3.146, 10.893, -5.37], [1.567, 8.174, -5.383], [-1.576, 8.172, -5.37], [3.155, 5.453, -5.391], [0.008, 5.447, -5.372], [-0.0, -0.006, -5.383], [1.576, 2.731, -5.372], [-1.576, 11.803, -4.814], [-4.721, 11.806, -4.821], [-0.002, 9.078, -4.814], [-3.153, 9.076, -4.815], [1.58, 6.357, -4.825], [-1.572, 6.352, -4.821], [3.15, 3.638, -4.825], [0.002, 3.633, -4.817], [-1.573, 11.804, -2.846], [-4.718, 11.804, -2.846], [0.0, 9.08, -2.846], [-3.145, 9.08, -2.846], [1.573, 6.356, -2.846], [-1.573, 6.356, -2.846], [3.145, 3.632, -2.846], [0.0, 3.632, -2.846], [0.0, 10.896, -2.178], [-3.145, 10.896, -2.178], [1.573, 8.172, -2.178], [-1.573, 8.172, -2.178], [3.145, 5.448, -2.178], [0.0, 5.448, -2.178], [0.0, 0.0, -2.178], [1.573, 2.724, -2.178], [0.0, 10.896, -0.286], [-3.145, 10.896, -0.286], [1.573, 8.172, -0.286], [-1.573, 8.172, -0.286], [3.145, 5.448, -0.286], [0.0, 5.448, -0.286], [0.0, 0.0, -0.286], [1.573, 2.724, -0.286], [-1.573, 11.804, 0.286], [-4.718, 11.804, 0.286], [0.0, 9.08, 0.286], [-3.145, 9.08, 0.286], [1.573, 6.356, 0.286], [-1.573, 6.356, 0.286], [3.145, 3.632, 0.286], [0.0, 3.632, 0.286], [-1.573, 11.804, 2.252], [-4.718, 11.804, 2.252], [0.0, 9.08, 2.252], [-3.145, 9.08, 2.252], [1.573, 6.356, 2.252], [-1.573, 6.356, 2.252], [3.145, 3.632, 2.252], [0.0, 3.632, 2.252], [0.0, 10.896, 2.919], [-3.145, 10.896, 2.919], [1.573, 8.172, 2.919], [-1.573, 8.172, 2.919], [3.145, 5.448, 2.919], [0.0, 5.448, 2.919], [0.0, 0.0, 2.919], [1.573, 2.724, 2.919], [-0.002, 10.886, 4.82], [-3.15, 10.892, 4.805], [1.579, 8.174, 4.839], [-1.568, 8.164, 4.827], [3.146, 5.458, 4.826], [0.002, 5.456, 4.828], [-0.008, 0.005, 4.822], [1.571, 2.737, 4.819], [-1.582, 11.798, 5.354], [-4.716, 11.812, 5.358], [-0.002, 9.076, 5.387], [-3.146, 9.08, 5.368], [1.575, 6.355, 5.393], [-1.563, 6.355, 5.41], [3.14, 3.644, 5.381], [0.001, 3.643, 5.393], [-3.148, 9.066, 7.331], [1.566, 0.93, 7.312], [-1.592, 11.789, 7.306], [1.59, 6.362, 7.375], [0.011, 3.663, 7.375], [-0.013, 9.059, 7.374], [3.128, 3.664, 7.361], [-1.548, 6.351, 7.417], [-1.572, 13.611, 7.895], [-0.016, 10.906, 7.945], [-1.602, 8.177, 8.034], [-3.176, 10.89, 7.992], [1.574, 8.169, 7.994], [1.568, 2.724, 8.01], [-1.548, 2.753, 8.031], [0.049, 5.458, 8.094], [4.63, 2.725, 9.746], [-0.053, 10.815, 9.82], [-3.201, 10.895, 9.872], [-1.513, 8.137, 9.989], [-3.155, 5.551, 9.9], [1.614, 2.812, 9.935], [-1.474, 2.692, 9.952], [0.016, 5.467, 10.054], [3.188, 3.628, 10.366], [-1.62, 11.799, 10.328], [-1.564, 6.333, 10.443], [-0.009, 9.099, 10.392], [1.487, 0.917, 10.413], [-3.212, 9.08, 10.465], [1.692, 6.415, 10.559], [0.068, 3.653, 10.582], [-1.62, 11.897, 12.22], [0.759, 0.919, 12.386], [-3.55, 8.805, 12.521], [2.362, 7.039, 12.446], [0.095, 3.41, 12.917], [-3.395, 11.19, 13.733], [0.202, 5.875, 13.993], [2.598, 2.878, 14.162], [-1.192, 9.996, 14.667], [-4.574, 9.912, 15.794], [-0.437, 2.825, 15.488], [-2.585, 6.405, 15.855], [1.84, 1.669, 16.414], [-0.269, 5.291, 16.605], [-2.316, 8.891, 16.734], [-2.309, 11.429, 17.767], [1.921, 4.125, 17.638], [-0.096, 7.746, 17.722], [0.761, 1.06, 18.827], [-1.317, 4.65, 18.932], [-3.458, 8.254, 19.047], [0.837, 3.474, 19.979], [-1.254, 7.095, 20.088], [-3.444, 10.762, 20.055], [2.965, 2.278, 21.203], [0.88, 5.917, 21.201], [-1.356, 9.515, 21.29], [-0.339, 2.81, 22.229], [-2.514, 6.323, 22.236], [-4.714, 10.077, 22.239]]}}, {"contact_face": "(0001)", "contact_strains_percent": [5.1, 5.1], "area_angstrom2": 60.0, "formula": "Al35Ga28Ir12N63Te24", "electron_barrier_eV": 3.68, "hole_barrier_eV": 0.51, "interface_energy_J_per_m2": 2.29, "rough_electron_barrier_at_the_opposite_face_eV": 0.01, "k_mesh": [4, 4, 1], "largest_force_eV_per_angstrom": 0.108, "relaxation_settled": true, "thickest_mixed_layer_angstrom": 0.0, "contact_atoms": 36, "contact_atoms_over_3.6_angstrom_from_the_semiconductors": 26, "structure_from_the_learned_potential": {"lattice_angstrom": [[6.291, 5.448, 0.0], [-7.864, 2.724, 0.0], [3.587, -0.573, 38.505]], "species": ["Te", "Te", "Te", "Te", "Ir", "Ir", "Ir", "Ir", "Te", "Te", "Te", "Te", "Al", "Al", "Al", "Al", "Al", "N", "N", "N", "N", "N", "N", "N", "Al", "Al", "Ga", "Ga", "Ga", "Ga", "Ga", "Ga", "N", "N", "Ga", "N", "N", "N", "N", "N", "Al", "Al", "Al", "Al", "Al", "Al", "Al", "N", "N", "N", "N", "N", "N", "N", "Ga", "Ga", "Ga", "Ga", "Ga", "Ga", "Ga", "N", "N", "N", "N", "N", "N", "N", "Al", "Al", "Al", "Al", "Al", "Al", "Al", "N", "N", "N", "N", "N", "N", "N", "Ga", "Ga", "Ga", "Ga", "Ga", "Ga", "Ga", "N", "N", "N", "N", "N", "N", "N", "Al", "Al", "Al", "Al", "Al", "Al", "Al", "N", "N", "N", "N", "N", "N", "N", "Ga", "Ga", "Ga", "Ga", "Ga", "Ga", "Ga", "N", "N", "N", "N", "N", "N", "N", "Al", "Al", "Al", "Al", "Al", "Al", "Al", "N", "N", "N", "N", "N", "N", "N", "Te", "Te", "Te", "Te", "Ir", "Ir", "Ir", "Ir", "Te", "Te", "Te", "Te", "Te", "Te", "Te", "Te", "Ir", "Ir", "Ir", "Ir", "Te", "Te", "Te", "Te"], "cartesian_positions_angstrom": [[-1.202, 4.704, -15.571], [-4.374, 1.903, -15.459], [2.698, 3.378, -15.461], [-0.503, 0.584, -15.417], [-3.552, 4.246, -14.3], [-0.462, 6.947, -14.201], [0.318, 2.885, -14.236], [3.452, 5.594, -13.917], [-2.782, 6.408, -12.998], [-5.746, 3.747, -12.884], [-1.982, 2.513, -13.039], [0.966, 5.095, -12.981], [-4.76, 2.786, -10.443], [-3.107, 5.502, -10.468], [-1.605, 2.719, -10.44], [0.077, 5.414, -10.439], [3.146, 5.457, -10.636], [-3.166, 3.678, -9.952], [1.622, 6.401, -9.969], [3.125, 3.65, -10.025], [0.007, 3.585, -9.954], [-1.501, 6.317, -9.878], [-1.595, 0.877, -9.958], [-6.298, 3.633, -9.762], [1.574, 2.653, -10.456], [-1.562, 8.151, -10.014], [-3.156, 3.645, -7.922], [1.587, 6.364, -7.936], [0.01, 3.613, -7.92], [-1.555, 6.303, -7.85], [-1.62, 0.918, -7.887], [3.141, 3.648, -7.953], [1.587, 2.749, -7.276], [6.272, 5.439, -7.337], [-6.261, 3.648, -7.794], [3.131, 5.44, -7.294], [-3.166, 5.452, -7.301], [-1.579, 2.734, -7.308], [0.034, 5.429, -7.296], [-4.694, 2.71, -7.271], [-4.706, 2.716, -5.352], [-3.153, 5.448, -5.366], [-1.572, 2.729, -5.368], [0.012, 5.442, -5.364], [-0.008, -0.003, -5.373], [1.578, 2.736, -5.355], [3.142, 5.443, -5.365], [-6.293, 3.629, -4.852], [3.148, 3.633, -4.826], [-3.142, 3.634, -4.831], [-1.571, 6.353, -4.852], [-1.574, 0.908, -4.846], [-0.002, 3.63, -4.832], [1.575, 6.351, -4.826], [-6.291, 3.632, -2.846], [3.145, 3.632, -2.846], [-3.145, 3.632, -2.846], [-1.573, 6.356, -2.846], [-1.573, 0.908, -2.846], [0.0, 3.632, -2.846], [1.573, 6.356, -2.846], [-4.718, 2.724, -2.178], [-3.145, 5.448, -2.178], [-1.573, 2.724, -2.178], [0.0, 5.448, -2.178], [0.0, 0.0, -2.178], [1.573, 2.724, -2.178], [3.145, 5.448, -2.178], [-4.718, 2.724, -0.286], [-3.145, 5.448, -0.286], [-1.573, 2.724, -0.286], [0.0, 5.448, -0.286], [0.0, 0.0, -0.286], [1.573, 2.724, -0.286], [3.145, 5.448, -0.286], [-6.291, 3.632, 0.286], [3.145, 3.632, 0.286], [-3.145, 3.632, 0.286], [-1.573, 6.356, 0.286], [-1.573, 0.908, 0.286], [0.0, 3.632, 0.286], [1.573, 6.356, 0.286], [-6.291, 3.632, 2.252], [3.145, 3.632, 2.252], [-3.145, 3.632, 2.252], [-1.573, 6.356, 2.252], [-1.573, 0.908, 2.252], [0.0, 3.632, 2.252], [1.573, 6.356, 2.252], [-4.718, 2.724, 2.919], [-3.145, 5.448, 2.919], [-1.573, 2.724, 2.919], [0.0, 5.448, 2.919], [0.0, 0.0, 2.919], [1.573, 2.724, 2.919], [3.145, 5.448, 2.919], [-4.717, 2.724, 4.828], [-3.145, 5.45, 4.813], [-1.568, 2.728, 4.825], [0.002, 5.444, 4.825], [0.0, -0.001, 4.814], [1.569, 2.726, 4.825], [3.148, 5.448, 4.814], [-6.301, 3.63, 5.378], [3.15, 3.636, 5.387], [-3.141, 3.642, 5.377], [-1.578, 6.357, 5.387], [-1.571, 0.903, 5.387], [0.0, 3.632, 5.393], [1.58, 6.347, 5.377], [-1.563, 0.901, 7.352], [3.15, 3.645, 7.353], [-1.584, 6.353, 7.352], [-6.3, 3.63, 7.351], [1.582, 6.35, 7.35], [-3.143, 3.643, 7.349], [0.0, 3.633, 7.385], [-4.718, 2.725, 7.911], [-1.585, 2.708, 7.984], [-0.009, 5.468, 7.982], [1.594, 2.725, 7.983], [3.169, 5.455, 8.049], [-1.579, 8.15, 8.047], [-3.161, 5.464, 8.051], [-4.721, 2.723, 9.805], [-1.57, 2.795, 9.897], [0.064, 5.413, 9.895], [1.511, 2.691, 9.897], [-7.769, 2.698, 9.953], [3.127, 5.544, 9.956], [-3.213, 5.383, 9.958], [-0.0, 3.634, 10.309], [-3.18, 3.587, 10.384], [-6.239, 3.627, 10.377], [1.555, 6.404, 10.381], [-1.6, 6.252, 10.536], [-1.463, 0.936, 10.536], [3.072, 3.71, 10.536], [-1.565, 5.608, 12.594], [2.521, 4.024, 12.597], [-0.89, 1.275, 12.593], [-4.683, 2.73, 12.641], [0.023, 3.632, 13.592], [3.171, 6.336, 13.811], [-0.784, 7.732, 13.81], [-3.886, 5.014, 13.814], [0.789, 5.86, 15.021], [1.564, 1.863, 15.022], [-2.277, 3.187, 15.025], [4.742, 4.547, 15.207], [-0.736, 1.362, 17.815], [-4.667, 2.73, 17.801], [2.41, 4.097, 17.828], [-1.536, 5.45, 17.818], [3.194, 6.371, 19.042], [-0.731, 7.722, 19.033], [0.042, 3.637, 19.046], [-3.888, 4.994, 19.046], [-2.315, 3.187, 20.275], [1.614, 1.818, 20.256], [0.838, 5.907, 20.258], [4.775, 4.549, 20.25]]}, "structure_relaxed_in_r2scan": {"lattice_angstrom": [[6.291, 5.448, 0.0], [-7.864, 2.724, 0.0], [3.795, -0.434, 38.651]], "species": ["Te", "Te", "Te", "Te", "Ir", "Ir", "Ir", "Ir", "Te", "Te", "Te", "Te", "Al", "Al", "Al", "Al", "Al", "N", "N", "N", "N", "N", "N", "N", "Al", "Al", "Ga", "Ga", "Ga", "Ga", "Ga", "Ga", "N", "N", "Ga", "N", "N", "N", "N", "N", "Al", "Al", "Al", "Al", "Al", "Al", "Al", "N", "N", "N", "N", "N", "N", "N", "Ga", "Ga", "Ga", "Ga", "Ga", "Ga", "Ga", "N", "N", "N", "N", "N", "N", "N", "Al", "Al", "Al", "Al", "Al", "Al", "Al", "N", "N", "N", "N", "N", "N", "N", "Ga", "Ga", "Ga", "Ga", "Ga", "Ga", "Ga", "N", "N", "N", "N", "N", "N", "N", "Al", "Al", "Al", "Al", "Al", "Al", "Al", "N", "N", "N", "N", "N", "N", "N", "Ga", "Ga", "Ga", "Ga", "Ga", "Ga", "Ga", "N", "N", "N", "N", "N", "N", "N", "Al", "Al", "Al", "Al", "Al", "Al", "Al", "N", "N", "N", "N", "N", "N", "N", "Te", "Te", "Te", "Te", "Ir", "Ir", "Ir", "Ir", "Te", "Te", "Te", "Te", "Te", "Te", "Te", "Te", "Ir", "Ir", "Ir", "Ir", "Te", "Te", "Te", "Te"], "cartesian_positions_angstrom": [[-1.476, 4.569, -15.611], [-4.592, 1.798, -15.431], [2.472, 3.253, -15.425], [-0.74, 0.475, -15.412], [-3.812, 4.12, -14.274], [-0.696, 6.782, -14.231], [0.063, 2.786, -14.246], [3.251, 5.483, -13.799], [-2.98, 6.258, -13.006], [-6.204, 3.593, -12.72], [-2.213, 2.436, -13.017], [0.758, 4.986, -12.976], [-4.754, 2.805, -10.417], [-3.095, 5.523, -10.46], [-1.598, 2.729, -10.453], [0.079, 5.428, -10.454], [3.174, 5.468, -10.756], [-3.149, 3.695, -9.918], [1.643, 6.405, -9.982], [3.139, 3.67, -9.995], [0.005, 3.602, -9.911], [-1.483, 6.383, -9.916], [-1.544, 0.882, -9.99], [-6.269, 3.66, -9.686], [1.582, 2.672, -10.419], [-1.465, 8.219, -10.43], [-3.139, 3.658, -7.926], [1.618, 6.373, -7.971], [0.016, 3.627, -7.922], [-1.532, 6.376, -7.926], [-1.562, 0.899, -7.976], [3.154, 3.664, -7.976], [1.602, 2.768, -7.254], [6.281, 5.454, -7.255], [-6.273, 3.648, -7.791], [3.166, 5.46, -7.301], [-3.131, 5.478, -7.309], [-1.566, 2.721, -7.308], [0.039, 5.458, -7.306], [-4.679, 2.717, -7.255], [-4.696, 2.721, -5.36], [-3.135, 5.461, -5.387], [-1.564, 2.726, -5.387], [0.018, 5.456, -5.386], [-0.003, 0.004, -5.36], [1.59, 2.747, -5.359], [3.158, 5.455, -5.387], [-6.28, 3.639, -4.826], [3.164, 3.644, -4.818], [-3.13, 3.644, -4.826], [-1.559, 6.358, -4.826], [-1.57, 0.918, -4.818], [0.005, 3.64, -4.826], [1.586, 6.355, -4.819], [-6.291, 3.632, -2.846], [3.145, 3.632, -2.846], [-3.145, 3.632, -2.846], [-1.573, 6.356, -2.846], [-1.573, 0.908, -2.846], [0.0, 3.632, -2.846], [1.573, 6.356, -2.846], [-4.718, 2.724, -2.178], [-3.145, 5.448, -2.178], [-1.573, 2.724, -2.178], [0.0, 5.448, -2.178], [0.0, 0.0, -2.178], [1.573, 2.724, -2.178], [3.145, 5.448, -2.178], [-4.718, 2.724, -0.286], [-3.145, 5.448, -0.286], [-1.573, 2.724, -0.286], [0.0, 5.448, -0.286], [0.0, 0.0, -0.286], [1.573, 2.724, -0.286], [3.145, 5.448, -0.286], [-6.291, 3.632, 0.286], [3.145, 3.632, 0.286], [-3.145, 3.632, 0.286], [-1.573, 6.356, 0.286], [-1.573, 0.908, 0.286], [0.0, 3.632, 0.286], [1.573, 6.356, 0.286], [-6.291, 3.632, 2.252], [3.145, 3.632, 2.252], [-3.145, 3.632, 2.252], [-1.573, 6.356, 2.252], [-1.573, 0.908, 2.252], [0.0, 3.632, 2.252], [1.573, 6.356, 2.252], [-4.718, 2.724, 2.919], [-3.145, 5.448, 2.919], [-1.573, 2.724, 2.919], [0.0, 5.448, 2.919], [0.0, 0.0, 2.919], [1.573, 2.724, 2.919], [3.145, 5.448, 2.919], [-4.719, 2.722, 4.838], [-3.146, 5.449, 4.821], [-1.57, 2.727, 4.834], [0.001, 5.442, 4.835], [-0.002, -0.003, 4.822], [1.568, 2.724, 4.835], [3.147, 5.446, 4.822], [-6.302, 3.628, 5.368], [3.15, 3.634, 5.378], [-3.142, 3.642, 5.368], [-1.579, 6.356, 5.377], [-1.572, 0.902, 5.377], [-0.001, 3.63, 5.381], [1.58, 6.346, 5.368], [-1.565, 0.897, 7.354], [3.149, 3.641, 7.355], [-1.587, 6.349, 7.355], [-6.302, 3.626, 7.354], [1.582, 6.345, 7.354], [-3.145, 3.641, 7.352], [-0.002, 3.629, 7.387], [-4.719, 2.721, 7.898], [-1.588, 2.705, 7.967], [-0.01, 5.464, 7.962], [1.593, 2.721, 7.964], [3.17, 5.449, 8.036], [-1.582, 8.146, 8.034], [-3.162, 5.46, 8.042], [-4.726, 2.716, 9.797], [-1.565, 2.792, 9.888], [0.061, 5.4, 9.882], [1.504, 2.692, 9.885], [-7.772, 2.694, 9.948], [3.125, 5.539, 9.95], [-3.217, 5.38, 9.958], [-0.002, 3.629, 10.288], [-3.184, 3.582, 10.378], [-6.241, 3.626, 10.36], [1.552, 6.397, 10.36], [-1.599, 6.248, 10.532], [-1.464, 0.936, 10.532], [3.07, 3.706, 10.533], [-1.556, 5.608, 12.588], [2.507, 4.034, 12.59], [-0.879, 1.293, 12.584], [-4.667, 2.747, 12.66], [0.019, 3.644, 13.591], [3.184, 6.352, 13.796], [-0.786, 7.735, 13.79], [-3.896, 5.03, 13.8], [0.782, 5.864, 15.026], [1.548, 1.867, 15.032], [-2.278, 3.203, 15.04], [4.731, 4.56, 15.171], [-0.744, 1.37, 17.909], [-4.681, 2.731, 17.898], [2.404, 4.099, 17.916], [-1.532, 5.451, 17.906], [3.18, 6.371, 19.158], [-0.746, 7.722, 19.172], [0.033, 3.638, 19.146], [-3.899, 4.993, 19.158], [-2.324, 3.185, 20.388], [1.618, 1.823, 20.393], [0.84, 5.9, 20.4], [4.743, 4.542, 20.364]]}}], "notes_on_the_results": {"notes": ["at hole barriers under 0.60 eV the Fermi level is inside r²SCAN's own valence band, whose holes may hold the barrier up", "the search could add or remove atoms at the chemical potentials given, as if from a reservoir, and the interface energy includes what that gained; had the two crystals been their only source, with pure elements left over or the alloy's proportions shifted, the same cells would give 2.33 J/m², or less if those elements reacted in turn"]}, "run_times": ["structure search with the learned potential PET-MAD, 4 runs (162 to 185 atoms): 901 to 972 s each on 16 vCPUs (AMD EPYC).", "r²SCAN relaxation in our DFT code, 4 runs (162 to 185 atoms): 445 to 1,282 s each on 16 vCPUs (Intel Xeon).", "r²SCAN single point in our DFT code (169 atoms): 622 s on 16 vCPUs (AMD EPYC).", "r²SCAN single point in our DFT code, 3 runs (162 to 185 atoms): 236 to 358 s each on 16 vCPUs (Intel Xeon)."]}